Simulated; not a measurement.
{"formula": "CoSc2O4", "space_group": "Fd-3m", "property": "magnetic ground state among collinear orders", "method": {"name": "r²SCAN+U (U = 2.3 eV on Co)", "program": "dft", "known_error": "On oxides and halides with a U in our tests, it told rightly whether a magnet has a net moment or is an antiferromagnet in 158 of 184, missed measured ordered moments by 0.3 μB on average, and gave an order to 10 of 11 that really have none. Its competing phases and elements may have used any of our builds. Put on one zero, their energies agreed within 0.13 meV per atom in nine of ten, but about one magnetic run in fifty ended in another state."}, "notes": ["The moments are spins alone, and a site's is that within a sphere whose radius is about 0.4 of its atom's shortest bond.", "In our tests on oxides, the gap in r²SCAN with a U missed measured ones by 0.5 eV on average, and was about as often too wide as too narrow."], "caution": "Some of these results are doubtful; see the notes after them.", "values": {"magnetic_order": "antiferromagnetic", "kind_of_order_is_decided_in_this_method": true, "net_moment_μB_per_formula_unit": 0.0, "site_moments_μB": {"Co": [2.56, -2.56], "O": [0.03, -0.03]}, "list_of_orders": [{"order": "the ground state's order (spins opposed in half of the Co–Co pairs at 3.79 Å)", "energy_meV_per_magnetic_atom": -2.8}, {"order": "spins opposed in 3/4 of the Co–Co pairs at 3.79 Å", "energy_meV_per_magnetic_atom": -2.4}, {"order": "spins opposed in 1/4 of the Co–Co pairs at 3.79 Å", "energy_meV_per_magnetic_atom": -2.3}, {"order": "spins opposed in all of the Co–Co pairs at 3.79 Å", "energy_meV_per_magnetic_atom": -1.2}, {"order": "parallel spins", "energy_meV_per_magnetic_atom": 0}]}, "structure": {"origin_choice": 2, "cell": {"a": 8.747}, "sites": [["Co", "8a", 0.125, 0.125, 0.125], ["Sc", "16d", 0.5, 0.5, 0.5], ["O", "32e", 0.2592, 0.2592, 0.2592]], "relaxed_in": "r²SCAN+U (U = 2.3 eV on Co)", "starting_structure": "a calculated one from the Open Quantum Materials Database"}, "ground_state": {"method": "r²SCAN+U", "program": "dft", "energy_above_hull_meV_per_atom": 35}, "notes_on_the_results": {"notes": ["By their coarse meshes of k-points, the list's energies can be several meV off.", "Spins are opposed in half of the Co–Co pairs at 3.79 Å. The spins form alternating (110) layers, 3.1 Å apart.", "This is the lowest state found from six collinear starts. The list's distances and energies, per Co, are from rougher runs with fewer k-points, on the structure relaxed from parallel spins. With the full k-points, and relaxed only where that promised a gain, this state lies 2.8 meV per Co below parallel spins. Relaxing this order promised next to no gain, so its structure is the one to which the parallel start relaxed. The list leaves out the state without moments, which lies at +4305.", "The electrons with a U may settle in several states, and this is the lowest that a search found in this cell."]}}